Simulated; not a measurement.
{"molecule": "WCl(NH2)", "what": "How amidochlorotungsten ionises, takes up an electron and breaks into ions, in the gas", "formula": "H2ClNW", "ligands": {"NH2": "amido"}, "about": "Each species is calculated as one molecule in vacuum, in its lowest form found. Molecules are chosen to fill series, and some have never been made.", "series": ["The ions of MCl(NH2), in the gas", "The ions of W(NH2)X, in the gas", "The ions of WClX, in the gas", "The ions of WClₙ(NH2), in the gas", "The ions of WCl₂₋ₙ(NH2)ₙ, in the gas", "Ions by the loss of Cl from MCl(NH2), in the gas", "Ions by the loss of X from W(NH2)X, in the gas", "Ions by the loss of Cl from WClX, in the gas", "Ions by the loss of Cl from WClₙ(NH2), in the gas", "Ions by the loss of NH2 from MCl(NH2), in the gas", "Ions by the loss of NH2 from W(NH2)X, in the gas", "Ions by the loss of X from WClX, in the gas", "Ions by the loss of NH2 from WClₙ(NH2), in the gas"], "method": {"program": "PySCF 2.15.1, with density fitting. Our own code converges most of its orbitals, by direct minimisation, moves the atoms, and does some of its sums in a faster order.", "structures": "Relaxed in ωB97X-D3(BJ) and def2-TZVP (def2-SVP on C and H past 12 atoms), with core potentials beyond Kr, and with diffuse s and p functions for an anion. Differences of its forces gave the harmonic vibrations. Hirshfeld's charges and spins rest on spherical, spin-restricted Hartree–Fock atoms in their ground configurations, with fractional fillings.", "search": "A neutral's shapes, conformers and spins were searched with the learned potential OrbMol-v2, and then with DFT. Each ion was relaxed in its likely spins, first in def2-SVP, from the neutral's structure, from forms that the potential proposed and, with up to 8 atoms, from stretched and bent ones. It's the lowest form that any start reached, even if its bonds changed. Other isomers weren't searched for, and may lie lower.", "energies": "Differences of single points on those structures, with all electrons and scalar relativity (X2C), in x2c-TZVPPall with diffuse s, p and d functions (on H, x2c-TZVPall with a diffuse s). Each electronic state is the lowest found in ωB97X-D3(BJ), and the other methods start from it. Open shells are unrestricted, and so is a singlet where that was found to lower it. The main method is ωB97M-V, whose VV10 term is added after convergence, and B2GP-PLYP is a double hybrid. Each species has the spin that is lowest in ωB97M-V, unless all three other functionals put another lower. PBE0, and r²SCAN more so, tend to spread a hole or an extra electron too widely, which makes such ions too stable. An anion counts only if it holds its electron, in ωB97M-V and at its own structure, since the energy of one that doesn't depends on the basis.", "CCSD(T)": "On BHandHLYP's determinant of the same state, in x2c-QZVPPall with diffuse s to f functions (on H, x2c-TZVPPall with diffuse s and p). The empty orbitals are cut to the natural ones with fillings over about 10⁻⁴, and MP2 adds the rest. The valence is correlated, with the outer core of groups 1 to 12 and the filled d shell of groups 13 and 14. It isn't extrapolated to a complete basis.", "shared_terms": "Every method's value includes the same spin–orbit shift, from two-component X2C with Boettger's screening, in a split-valence basis, with 30% exact and 70% non-collinear Slater exchange, whose spin part is scaled where a transition metal's spin would otherwise change. In tests that scaling itself lowered a state by up to 0.14 eV (2% of an ionisation energy), and which states had it isn't recorded. The shift can also miss much of a degenerate level's lowering, which matters most in small radicals of heavy metals. Adiabatic values and thresholds are for 0 K, with the same unscaled zero-point energies. Vertical ones have none. An affinity is positive where the anion lies below the neutral.", "neutrals_whose_search_was_refined_in_PBE0-D3(BJ)_in_dft": ["WCl", "NH2"]}, "checks_against_measurements": ["On 24 measured vertical ionisation energies of transition metals' compounds (d⁰ and d¹⁰ halides and oxides, metallocenes and two carbonyls), ωB97M-V is off by a mean of 0.22 eV (2.3%), which passes the limit of 5% that was set beforehand, as do its trends. It had no case like this one, so this counts as unchecked.", "On 23 measured adiabatic ionisation energies of transition metals' compounds (small oxides, carbonyls, Cp compounds and three monofluorides), ωB97M-V is off by a mean of 0.22 eV (2.9%), which passes the limit of 5% that was set beforehand, as do its trends. It had no case like this one, so this counts as unchecked.", "On 36 measured adiabatic electron affinities of transition metals' compounds (mostly oxides and carbonyls, with only two halides), ωB97M-V is off by a mean of 0.20 eV (9.8%), which passes the limit of 12% that was set beforehand, as do its trends. It had no case like this one, so this counts as unchecked.", "On 14 measured vertical detachment energies (two thirds of them of metal halides' closed-shell anions), ωB97M-V is off by a mean of 0.13 eV (2.7%), but that is too few to judge. It gave no value for 1 more. Its mean signed error is -2.0%, and its largest is 0.22 eV. Its differences between related molecules are 17% off, and 5 of the 5 that are clearly not zero have the right sign. The other methods' mean errors are PBE0-D3(BJ) 11.1% on 14, r²SCAN-D4 15.0% on 14, B2GP-PLYP-D3(BJ) 5.4% on 14, CCSD(T) 1.2% on 14.", "On 16 measured thresholds of dissociative ionisation (of halomethanes, three hydrides and three carbonyls), ωB97M-V is off by a mean of 0.25 eV (2.1%), which passes the limit of 3% that was set beforehand, as do its trends. It had no case like this one, so this counts as unchecked.", "Vertical affinities and the other thresholds have no check of their own."], "check_of_the_search": "120 of these molecules, of up to 25 atoms, were drawn at random and calculated again from other starts, with twice the search. Of 63 main-group ones, 59 kept their ionisation energies and adiabatic affinity within 0.05 eV (about 0.5% of an ionisation energy), and in 1 a value changed by over 0.2 eV or only one search found the ion. Of 57 with a transition metal, 54 kept their ionisation energies and adiabatic affinity within 0.05 eV (about 0.5% of an ionisation energy), and in none a value changed by over 0.2 eV or only one search found the ion.", "check_in_a_second_code": "Psi4 1.11 repeated ωB97M-V's single points for 56 small molecules drawn at random, from its own first guess and with no search for the electronic state. Of 99 adiabatic ionisation energies and affinities, 88 agree within 0.02 eV (about 0.2% of an ionisation energy, or 1% of an affinity), and 9 differ by over 0.1 eV. In 8 of those Psi4's total energies are the higher, as they would be if it stopped in a higher state. The median difference is 0.3 meV. ", "doubts": ["Some of these results are doubtful; see the notes after them."], "ionisation": {"vertical_ionisation_energy": {"eV": {"ωB97M-V": 7.85, "PBE0-D3(BJ)": 7.88, "r²SCAN-D4": 7.77, "B2GP-PLYP-D3(BJ)": 7.78, "CCSD(T)": 7.83}, "agreement": "They agree on its sign, and span 0.11 eV (1% of ωB97M-V's).", "of_which_eV": {"spin–orbit": -0.04}}, "adiabatic_ionisation_energy": {"eV": {"ωB97M-V": 7.28, "PBE0-D3(BJ)": 7.28, "r²SCAN-D4": 7.2, "B2GP-PLYP-D3(BJ)": 7.22, "CCSD(T)": 7.32}, "agreement": "They agree on its sign, and span 0.12 eV (2% of ωB97M-V's).", "of_which_eV": {"zero-point": 0.01, "spin–orbit": -0.04}}, "the_ion's_relaxation_from_the_neutral's_structure_in_ωB97M-V_eV": -0.58, "the_orbital_that_is_emptied_in_ωB97M-V": {"percent_on": {"W 5d": 78, "Cl 3p": 16}, "rms_radius_Å": 1.5, "without_that_electron_it_is_a": "quartet"}}, "attachment": {"vertical_electron_affinity": {"eV": {"ωB97M-V": 1.2, "PBE0-D3(BJ)": 0.92, "r²SCAN-D4": 0.82, "B2GP-PLYP-D3(BJ)": 1.1, "CCSD(T)": 1.17}, "agreement": "They agree on its sign, and span 0.38 eV (32% of ωB97M-V's).", "of_which_eV": {"spin–orbit": 0.03}}, "adiabatic_electron_affinity": {"eV": {"ωB97M-V": 1.38, "PBE0-D3(BJ)": 1.05, "r²SCAN-D4": 0.93, "B2GP-PLYP-D3(BJ)": 1.29, "CCSD(T)": 1.35}, "agreement": "They agree on its sign, and span 0.45 eV (33% of ωB97M-V's).", "of_which_eV": {"zero-point": 0.04, "spin–orbit": 0.02}}, "anion's_vertical_detachment_energy": {"eV": {"ωB97M-V": 1.46, "PBE0-D3(BJ)": 1.11, "r²SCAN-D4": 0.99, "B2GP-PLYP-D3(BJ)": 1.34, "CCSD(T)": 1.37}, "agreement": "They agree on its sign, and span 0.47 eV (32% of ωB97M-V's).", "of_which_eV": {"spin–orbit": 0.03}}, "the_ion's_relaxation_from_the_neutral's_structure_in_ωB97M-V_eV": -0.15, "the_extra_electron's_orbital_in_the_relaxed_anion_in_ωB97M-V": {"percent_on": {"W 6s": 62, "W 5d": 32, "beyond the free atoms' filled and partly filled shells": 6}, "rms_radius_Å": 2.1, "without_that_electron_it_is_a": "quintet"}}, "breaking": {"a_threshold_is": "The least energy that an electron has to bring, for two parts at rest in their lowest forms. An ion can appear later than that, since no barrier or rate of breaking is calculated, and attachment happens only at the molecule's resonances, which aren't calculated either. A negative threshold means that the step gives out energy. To break a bond into neutrals or an ion pair, an electron usually has to excite the molecule first, which can take several eV more than the energy given. Only the breaks that are listed were calculated, and another, such as one within a ligand or the loss of H2 or HX, may need less.", "breaks": [{"parts": [{"species": "W(NH2)", "name": "amidotungsten", "spins": {"W(NH2)": "quartet", "W(NH2)⁺": "quintet", "W(NH2)⁻": "quintet"}, "in_ωB97M-V_eV": {"adiabatic ionisation energy": 6.98, "adiabatic electron affinity": 0.52}}, {"species": "Cl", "name": "chlorine atom", "spins": {"Cl": "doublet", "Cl⁺": "triplet", "Cl⁻": "singlet"}, "in_ωB97M-V_eV": {"adiabatic ionisation energy": 12.99, "adiabatic electron affinity": 3.59}}], "thresholds": [{"bond dissociation energy at 0 K": "WCl(NH2) → W(NH2) + Cl", "eV": {"ωB97M-V": 4.51, "PBE0-D3(BJ)": 4.84, "r²SCAN-D4": 5.01, "B2GP-PLYP-D3(BJ)": 4.62, "CCSD(T)": 4.52}, "agreement": "They agree on its sign, and span 0.50 eV (11% of ωB97M-V's).", "of_which_eV": {"zero-point": -0.05, "spin–orbit": -0.23}}, {"dissociative ionisation": "e⁻ + WCl(NH2) → W(NH2)⁺ + Cl + 2 e⁻", "eV": {"ωB97M-V": 11.49, "PBE0-D3(BJ)": 11.44, "r²SCAN-D4": 11.49, "B2GP-PLYP-D3(BJ)": 11.45, "CCSD(T)": 11.41}, "agreement": "They agree on its sign, and span 0.08 eV (1% of ωB97M-V's).", "of_which_eV": {"zero-point": -0.04, "spin–orbit": -0.04}, "dissociation_energy_of_WCl(NH2)⁺_into_these_in_ωB97M-V_eV": 4.2}, {"dissociative ionisation": "e⁻ + WCl(NH2) → W(NH2) + Cl⁺ + 2 e⁻", "eV": {"ωB97M-V": 17.49, "PBE0-D3(BJ)": 17.81, "r²SCAN-D4": 18.04, "B2GP-PLYP-D3(BJ)": 17.51, "CCSD(T)": 17.42}, "agreement": "They agree on its sign, and span 0.62 eV (4% of ωB97M-V's).", "of_which_eV": {"zero-point": -0.05, "spin–orbit": -0.21}, "dissociation_energy_of_WCl(NH2)⁺_into_these_in_ωB97M-V_eV": 10.21}, {"dissociative attachment": "e⁻ + WCl(NH2) → W(NH2)⁻ + Cl", "eV": {"ωB97M-V": 3.99, "PBE0-D3(BJ)": 4.23, "r²SCAN-D4": 4.32, "B2GP-PLYP-D3(BJ)": 4.16, "CCSD(T)": 3.92}, "agreement": "They agree on its sign, and span 0.40 eV (10% of ωB97M-V's).", "of_which_eV": {"zero-point": -0.09, "spin–orbit": -0.06}, "dissociation_energy_of_WCl(NH2)⁻_into_these_in_ωB97M-V_eV": 5.37}, {"dissociative attachment": "e⁻ + WCl(NH2) → W(NH2) + Cl⁻", "eV": {"ωB97M-V": 0.92, "PBE0-D3(BJ)": 1.32, "r²SCAN-D4": 1.44, "B2GP-PLYP-D3(BJ)": 1.11, "CCSD(T)": 0.99}, "agreement": "They agree on its sign, and span 0.52 eV (57% of ωB97M-V's).", "of_which_eV": {"zero-point": -0.05, "spin–orbit": -0.19}, "dissociation_energy_of_WCl(NH2)⁻_into_these_in_ωB97M-V_eV": 2.3}, {"ion pair": "e⁻ + WCl(NH2) → W(NH2)⁺ + Cl⁻ + e⁻", "eV": {"ωB97M-V": 7.9, "PBE0-D3(BJ)": 7.92, "r²SCAN-D4": 7.92, "B2GP-PLYP-D3(BJ)": 7.94, "CCSD(T)": 7.89}, "agreement": "They agree on its sign, and span 0.05 eV (1% of ωB97M-V's).", "of_which_eV": {"zero-point": -0.04, "spin–orbit": 0.0}}]}, {"parts": [{"species": "WCl", "name": "tungsten monochloride", "spins": {"WCl": "sextet", "WCl⁺": "quintet", "WCl⁻": "quintet"}, "in_ωB97M-V_eV": {"adiabatic ionisation energy": 7.91, "adiabatic electron affinity": 1.68}}, {"species": "NH2", "name": "amino radical", "spins": {"NH2": "doublet", "NH2⁺": "triplet", "NH2⁻": "singlet"}, "in_ωB97M-V_eV": {"adiabatic ionisation energy": 11.11, "adiabatic electron affinity": 0.67}}], "thresholds": [{"bond dissociation energy at 0 K": "WCl(NH2) → WCl + NH2", "eV": {"ωB97M-V": 4.19, "PBE0-D3(BJ)": 4.12, "r²SCAN-D4": 4.08, "B2GP-PLYP-D3(BJ)": 4.26, "CCSD(T)": 4.18}, "agreement": "They agree on its sign, and span 0.18 eV (4% of ωB97M-V's).", "of_which_eV": {"zero-point": -0.16, "spin–orbit": 0.04}}, {"dissociative ionisation": "e⁻ + WCl(NH2) → WCl⁺ + NH2 + 2 e⁻", "eV": {"ωB97M-V": 12.1, "PBE0-D3(BJ)": 12.09, "r²SCAN-D4": 12.06, "B2GP-PLYP-D3(BJ)": 12.1, "CCSD(T)": 12.09}, "agreement": "They agree on its sign, and span 0.04 eV (0% of ωB97M-V's).", "of_which_eV": {"zero-point": -0.16, "spin–orbit": -0.07}, "dissociation_energy_of_WCl(NH2)⁺_into_these_in_ωB97M-V_eV": 4.82}, {"dissociative ionisation": "e⁻ + WCl(NH2) → WCl + NH2⁺ + 2 e⁻", "eV": {"ωB97M-V": 15.3, "PBE0-D3(BJ)": 15.21, "r²SCAN-D4": 15.16, "B2GP-PLYP-D3(BJ)": 15.34, "CCSD(T)": 15.31}, "agreement": "They agree on its sign, and span 0.18 eV (1% of ωB97M-V's).", "of_which_eV": {"zero-point": -0.23, "spin–orbit": 0.04}, "dissociation_energy_of_WCl(NH2)⁺_into_these_in_ωB97M-V_eV": 8.02}, {"dissociative attachment": "e⁻ + WCl(NH2) → WCl⁻ + NH2", "eV": {"ωB97M-V": 2.51, "PBE0-D3(BJ)": 2.77, "r²SCAN-D4": 2.8, "B2GP-PLYP-D3(BJ)": 2.71, "CCSD(T)": 2.51}, "agreement": "They agree on its sign, and span 0.29 eV (12% of ωB97M-V's).", "of_which_eV": {"zero-point": -0.17, "spin–orbit": -0.21}, "dissociation_energy_of_WCl(NH2)⁻_into_these_in_ωB97M-V_eV": 3.89}, {"dissociative attachment": "e⁻ + WCl(NH2) → WCl + NH2⁻", "eV": {"ωB97M-V": 3.52, "PBE0-D3(BJ)": 3.58, "r²SCAN-D4": 3.55, "B2GP-PLYP-D3(BJ)": 3.61, "CCSD(T)": 3.46}, "agreement": "They agree on its sign, and span 0.15 eV (4% of ωB97M-V's).", "of_which_eV": {"zero-point": -0.18, "spin–orbit": 0.04}, "dissociation_energy_of_WCl(NH2)⁻_into_these_in_ωB97M-V_eV": 4.9}, {"ion pair": "e⁻ + WCl(NH2) → WCl⁺ + NH2⁻ + e⁻", "eV": {"ωB97M-V": 11.43, "PBE0-D3(BJ)": 11.55, "r²SCAN-D4": 11.53, "B2GP-PLYP-D3(BJ)": 11.46, "CCSD(T)": 11.37}, "agreement": "They agree on its sign, and span 0.18 eV (2% of ωB97M-V's).", "of_which_eV": {"zero-point": -0.17, "spin–orbit": -0.07}}]}], "notes": ["In ωB97M-V the lowest dissociative ionisation here is e⁻ + WCl(NH2) → W(NH2)⁺ + Cl + 2 e⁻, at 11.49 eV. It's the lowest in the other methods too.", "In ωB97M-V the lowest dissociative attachment here is e⁻ + WCl(NH2) → W(NH2) + Cl⁻, at 0.92 eV. It's the lowest in the other methods too."]}, "structures": [{"species": "WCl(NH2)", "spin": "quintet", "⟨S²⟩_in_ωB97M-V": 6.02, "spins_relaxed": ["singlet", "triplet", "quintet"], "electronic_energies_of_other_low_spins_over_this_one_eV": {"triplet": {"ωB97M-V": 0.12, "PBE0-D3(BJ)": 0.51, "r²SCAN-D4": 0.61, "B2GP-PLYP-D3(BJ)": 0.21}, "singlet": {"ωB97M-V": 0.46, "PBE0-D3(BJ)": 0.75, "r²SCAN-D4": 0.54, "B2GP-PLYP-D3(BJ)": 0.48, "note": "This is a mixture of spins (⟨S²⟩ is 1.00 in ωB97M-V), so the pure singlet's gap may differ much."}}, "starts_relaxed": {"by the learned potential": 58, "by DFT": 15}, "in_ωB97X-D3(BJ)": {"parts": [{"part": "W", "count": 1, "Hirshfeld_charge_e": 0.34, "Hirshfeld_spin": 3.78}, {"part": "Cl", "count": 1, "distances_Å": {"W–Cl": 2.31}, "Hirshfeld_charge_e": -0.25, "Hirshfeld_spin": 0.13}, {"part": "NH2", "count": 1, "distances_Å": {"W–N": 1.942}, "Hirshfeld_charge_e": -0.1, "Hirshfeld_spin": 0.1}], "angles_degrees": {"Cl–W–N": [143]}, "zero_point_energy_eV": 0.71, "harmonic_wavenumbers_cm⁻¹": "82 314 374 620 636 693 1583 3538 3618", "atoms_Å": "W 0.000 0.000 0.000; Cl 2.082 -1.001 0.041; N -1.747 -0.009 0.848; H -2.487 -0.666 0.630; H -1.973 0.475 1.709"}}, {"species": "WCl(NH2)⁺", "spin": "quartet", "⟨S²⟩_in_ωB97M-V": 3.77, "spins_relaxed": ["doublet", "quartet", "sextet"], "electronic_energies_of_other_low_spins_over_this_one_eV": {"doublet": {"ωB97M-V": 0.5, "PBE0-D3(BJ)": 0.61, "r²SCAN-D4": 0.47, "B2GP-PLYP-D3(BJ)": 0.54, "note": "This is a mixture of spins (⟨S²⟩ is 1.63 in ωB97M-V), so the pure doublet's gap may differ much."}}, "starts_relaxed": {"by the learned potential": 60, "by DFT": 14}, "in_ωB97X-D3(BJ)": {"parts": [{"part": "W", "count": 1, "Hirshfeld_charge_e": 0.82, "Hirshfeld_spin": 2.92}, {"part": "Cl", "count": 1, "distances_Å": {"W–Cl": 2.188}, "Hirshfeld_charge_e": 0.03, "Hirshfeld_spin": 0.08}, {"part": "NH2", "count": 1, "distances_Å": {"W–N": 1.869}, "Hirshfeld_charge_e": 0.16, "Hirshfeld_spin": 0.0}], "angles_degrees": {"Cl–W–N": [131]}, "zero_point_energy_eV": 0.721, "harmonic_wavenumbers_cm⁻¹": "123 330 464 589 725 800 1559 3456 3578", "atoms_Å": "W 0.000 0.000 0.000; Cl 1.516 -1.377 -0.771; N -1.827 -0.233 0.316; H -2.410 -1.055 0.177; H -2.387 0.540 0.686"}}, {"species": "WCl(NH2)⁻", "spin": "quartet", "⟨S²⟩_in_ωB97M-V": 3.79, "spins_relaxed": ["doublet", "quartet", "sextet"], "starts_relaxed": {"by the learned potential": 60, "by DFT": 18}, "in_ωB97X-D3(BJ)": {"parts": [{"part": "W", "count": 1, "Hirshfeld_charge_e": -0.32, "Hirshfeld_spin": 2.87}, {"part": "Cl", "count": 1, "distances_Å": {"W–Cl": 2.383}, "Hirshfeld_charge_e": -0.41, "Hirshfeld_spin": 0.08}, {"part": "NH2", "count": 1, "distances_Å": {"W–N": 1.974}, "Hirshfeld_charge_e": -0.27, "Hirshfeld_spin": 0.06}], "angles_degrees": {"Cl–W–N": [180]}, "zero_point_energy_eV": 0.673, "harmonic_wavenumbers_cm⁻¹": "49 112 306 498 571 630 1548 3530 3605", "atoms_Å": "W 0.000 0.000 0.000; Cl 2.269 -0.494 -0.535; N -1.879 0.410 0.445; H -2.678 -0.150 0.176; H -2.191 1.211 0.980"}}], "notes_on_the_results": {"doubts": ["The triplet of WCl(NH2) lies too close to its quintet to be sure of its spin.", "The methods disagree on the spin of W(NH2): the sextet is lower in PBE0-D3(BJ) and r²SCAN-D4, by up to 0.19 eV. The relaxed W(NH2) is taken as the quartet in every method."]}, "run_times": ["search over shapes, conformers and spins, with the learned potential OrbMol-v2, 2 runs (4 to 5 atoms): 15 to 31 s each on 4 vCPUs (AMD EPYC).", "ωB97X-D3(BJ) relaxations of a neutral species, with its vibrations, and its single points in four functionals and with spin–orbit coupling, and its ions at that structure, its Hartree–Fock orbitals and its dipole in small fields, in PySCF, 5 runs (1 to 5 atoms): 20 to 1,181 s each on 4 vCPUs (AMD EPYC).", "CCSD(T) in a quadruple-zeta basis, in PySCF, 12 runs (2 to 5 atoms): 101 to 607 s each on 8 vCPUs (AMD EPYC).", "search over the ions' shapes, conformers and spins, with the learned potential OrbMol-v2, 3 runs (3 to 5 atoms): 16 to 40 s each on 4 vCPUs (AMD EPYC).", "ωB97X-D3(BJ) relaxations of a cation, with its vibrations, and its single points in four functionals and with spin–orbit coupling, in PySCF, 5 runs (1 to 5 atoms): 14 to 712 s each on 4 vCPUs (AMD EPYC).", "ωB97X-D3(BJ) relaxations of an anion, with its vibrations, and its single points in four functionals and with spin–orbit coupling, in PySCF, 5 runs (1 to 5 atoms): 13 to 728 s each on 4 vCPUs (AMD EPYC).", "CCSD(T) in a quadruple-zeta basis, in PySCF, 6 runs (1 to 3 atoms): 6 to 10 s each on 4 vCPUs (AMD EPYC)."]}